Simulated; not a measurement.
{"formula": "ScRuSn2", "space_group": "I4/mmm", "property": "Mössbauer parameters", "of": {"nucleus": "99Ru"}, "method": {"name": "r²SCAN", "program": "dft", "known_error": "In our tests its isomer shifts missed 11 measured ones by 0.06 mm/s on average, of a range of 1.9."}, "notes": ["The parameters are for atoms at rest. Velocities are for the γ ray of 89.4 keV. The coupling is eQVzz, for the excited level's tabulated quadrupole moment Q of +231 mb (Stone, IAEA, INDC(NDS)-0833, 2021).", "The isomer shift is against Ru metal, from the density at the nucleus by a straight line that is fitted to the measured shifts of 11 sites. Four of those are complex ions, which we calculated in salts of our own choice. We haven't compared this nucleus's calculated couplings with measured ones.", "Spin–orbit coupling is left out, which can move the gradients at and beside Sn. In our tests it moved some heavy elements' by next to nothing, and Bi's in Bi₂Se₃ by over half."], "values": {"sites": {"Ru": {"isomer_shift_mm_per_s": -0.5, "quadrupole_coupling_mm_per_s": 0.03, "Vzz_1e21_V_per_m2": 0.42, "asymmetry": 0, "Vzz_axis": "along c"}}}, "structure": {"cell": {"a": 4.419, "c": 16.786}, "sites": [["Sc", "4e", 0, 0, 0.144], ["Ru", "4d", 0, 0.5, 0.25], ["Sn", "4c", 0, 0.5, 0], ["Sn", "4e", 0, 0, 0.3409]], "relaxed_in": "r²SCAN", "starting_structure": "a calculated one from the Alexandria database"}, "ground_state": {"method": "r²SCAN", "program": "dft", "energy_above_hull_meV_per_atom": 79, "magnetic_order": "none"}, "notes_on_the_results": {"notes": ["By Löwdin's projections, Ru's d orbitals hold 7.61 electrons, and dxy + dx²−y² − (dxz + dyz)/2 − dz² is −0.17, with z along the axis of Vzz. These counts move charge from anions to cations, so they compare only between sites with like neighbours, and to about 0.03 electron. A positive imbalance makes Vzz more positive, but uneven p orbitals, which aren't counted, often outweigh it."]}, "run_times": {"this_property": ["r²SCAN single point with electric field gradients (8 atoms, 2,700 k-points): 18 s on 16 vCPUs (Intel Xeon).", "r²SCAN single point with electric field gradients (8 atoms, 1,125 k-points): 34 s on 4 vCPUs (Intel Xeon).", "r²SCAN single point (8 atoms, 512 k-points): 28 s on 4 vCPUs (Intel Xeon).", "Together these used 8.9 vCPU-minutes."]}}